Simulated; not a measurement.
{"formula": "ZnMoTeO6", "space_group": "P2_12_12", "property": "surface energy and band edges", "of": {"face": "(0 0 1)", "termination": "2 O, with Mo at 1.03 Å beneath it as cut"}, "method": {"name": "r²SCAN+rVV10 on a slab, with HSE06 for the band edges that are marked so", "program": "dft", "known_error": "In our tests on ten faces, ionisation energies were on average 0.4 eV off in HSE06 and 0.8 in r²SCAN, and up to 1.1 and 1.7 too low (MgO), and seven faces' affinities 0.3 and 0.4 eV off on average, and up to 0.9 and 1.2; the surface energy is untested."}, "notes": ["Layers, chains or molecules can stay where the learned potential left them, with forces under the limit, so the outer atoms' moves are unsure.", "The cut breaks no bond between nearest neighbours.", "The slab is bare and stoichiometric. A learned potential (PET-OMat) chose its cut and starting positions, from which r²SCAN+rVV10 relaxed it, with its middle held. A reconstruction may have been missed.", "The values leave out spin–orbit coupling.", "The remaining notes are on the crystal's structure and ground state.", "In a wide-gap oxide of Ti, V, Nb, Ta, Mo or W, the gap in r²SCAN+rVV10 is typically 0 to 15% below the measured edge of absorption, by our tests."], "structure": {"cell": {"a": 5.019, "b": 5.241, "c": 8.812}, "sites": [["Zn", "2a", 0, 0, 0.0237], ["Mo", "2b", 0, 0.5, 0.6892], ["Te", "2b", 0, 0.5, 0.2478], ["O", "4c", 0.1523, 0.2845, 0.5721], ["O", "4c", 0.2238, 0.6745, 0.1072], ["O", "4c", 0.2367, 0.1772, 0.2068]], "relaxed_in": "r²SCAN+rVV10", "starting_structure": "a measured one from the Crystallography Open Database", "slab": {"atoms": 54, "thickness_A": 26.4, "surface_cell": {"a": 5.02, "b": 5.24, "gamma": 90.0}}}, "values": {"surface_energy_J_per_m2": 0.27, "cleavage_energy_meV_per_A2": 34.2, "ionisation_energy_eV": 8.15, "electron_affinity_eV": 4.89, "ionisation_energy_hse06_eV": 8.73, "electron_affinity_hse06_eV": 4.6, "gap_at_face_eV": 3.26, "tensile_surface_stress_averaged_over_directions_N_per_m": 0.1, "outer_atoms_move_out_from_slab_middle_A": {"O": 0.0}}, "ground_state": {"method": "r²SCAN+rVV10", "program": "dft", "energy_above_hull_meV_per_atom": 13, "magnetic_order": "none"}, "run_times": {"this_property": ["The learned potential PET-OMat, first guess at the structure, which DFT may not use (18 atoms): 12 s on 4 vCPUs (AMD EPYC).", "The learned potential PET-OMat, screening and relaxations of candidate slabs, 2 runs (at most 128 atoms): 2.6 min (1 face) and 10 min (12 faces) on 16 vCPUs.", "r²SCAN+rVV10 relaxation in a fixed cell (36 atoms, 16 k-points, cell with vacuum, 5 steps): 36 s on 16 vCPUs (AMD EPYC).", "r²SCAN+rVV10 single point, 2 runs: 7 s (18 atoms, 48 k-points) and 69 s (36 atoms, 16 k-points, cell with vacuum) on 4 vCPUs.", "r²SCAN+rVV10 relaxation in a fixed cell, 3 runs (cell with vacuum): from 40 s (54 atoms, 16 k-points, 2 steps) to 1.9 min (108 atoms, 4 k-points, 6 steps) on 16 vCPUs (Intel Xeon), summing to 4.3 min.", "r²SCAN+rVV10 single point, 4 runs (cell with vacuum): from 22 s (54 atoms, 16 k-points) to 96 s (108 atoms, 8 k-points) on 16 vCPUs, summing to 2.8 min.", "r²SCAN+rVV10 single point, 2 runs: 32 s (36 atoms, 9 k-points, cell with vacuum) and 36 s (18 atoms, 80 k-points) on 4 vCPUs (Intel Xeon).", "r²SCAN+rVV10 single point with band energies, 2 runs (cell with vacuum): 54 s (54 atoms, 16 k-points, bands at 28 k-points) and 3.9 min (108 atoms, 8 k-points, bands at 13 k-points) on 16 vCPUs (Intel Xeon).", "r²SCAN+rVV10 single point with band energies, 2 runs (18 atoms, bands at 1 k-point): 20 s (24 k-points) and 23 s (32 k-points) on 4 vCPUs (Intel Xeon).", "HSE06 single point with band energies (18 atoms, 24 k-points, bands at 7 k-points): 32 s on 16 vCPUs (Intel Xeon).", "HSE06 single point, 2 runs (cell with vacuum): 48 s (36 atoms, 9 k-points) and 2.4 min (72 atoms, 3 k-points) on 16 vCPUs (Intel Xeon).", "Together these used 8.0 vCPU-hours.", "These runs were for 2 cuts of its faces together."]}}